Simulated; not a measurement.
{"formula": "Zr3O3N2", "space_group": "Cm", "property": "spin–orbit splittings at the band edges", "method": {"name": "r²SCAN with spin–orbit coupling", "program": "dft", "known_error": "In our tests on 11 semiconductors with no atom heavier than tellurium, r²SCAN's split-off energies were typically 5% under the measured ones (in Carrier and Wei, arXiv:cond-mat/0403409), while its gaps are usually too narrow, and its spin splittings have had only one test against measurement (Sakano et al., arXiv:1205.3005)."}, "notes": ["The bands, and so the gap, were made self-consistent with spin–orbit coupling, with no atom moved.", "Coordinates of k are in the reciprocal axes of the conventional cell.", "The remaining notes are on the crystal's structure and ground state.", "The gap in r²SCAN is typically 20 to 30% too narrow, by our tests."], "caution": "The crystal's structure or ground state is in some doubt; see the notes after the results.", "values": {"r²SCAN_gap_without_the_coupling_eV": 3.2, "r²SCAN_gap_with_the_coupling_eV": 3.19, "valence_top_at": "near k = (0.93, 0.23, −0.06)", "conduction_bottom_at": "zone-boundary point k = (1, 0, −0.5)", "valence_spin_splitting_meV": 8, "conduction_spin_splitting_meV": 0, "conduction_spin_splitting_coefficient_α_eV_Å": "under 0.05"}, "structure": {"cell": {"a": 10.695, "b": 4.01, "c": 10.71, "beta": 90.59}, "sites": [["Zr", "2a", 0, 0, 0], ["Zr", "2a", 0.0063, 0, 0.3839], ["Zr", "2a", 0.045, 0, 0.6924], ["Zr", "2a", 0.6716, 0, 0.193], ["Zr", "2a", 0.7194, 0, 0.5], ["Zr", "2a", 0.7266, 0, 0.8834], ["O", "2a", 0.1098, 0, 0.1952], ["O", "2a", 0.171, 0, 0.8634], ["O", "2a", 0.6166, 0, 0.7005], ["O", "2a", 0.8183, 0, 0.3289], ["O", "2a", 0.8206, 0, 0.0631], ["O", "2a", 0.9075, 0, 0.5561], ["N", "2a", 0.1601, 0, 0.5226], ["N", "2a", 0.565, 0, 0.3633], ["N", "2a", 0.5686, 0, 0.0188], ["N", "2a", 0.9092, 0, 0.8292]], "relaxed_in": "r²SCAN", "starting_structure": "a calculated one from the Materials Project"}, "ground_state": {"method": "r²SCAN", "program": "dft", "energy_above_hull_meV_per_atom": 37, "magnetic_order": "none"}, "notes_on_the_results": {"notes": ["Without the coupling, neither edge is a threefold level that lies clear of the other bands, so no split-off energy is given.", "Spins at the valence edge: the band's two branches lie 8.0 meV apart. The edge is a valley away from the k-points at which time reversal makes them meet, so it has no linear coefficient. Of such points the band comes nearest to the edge at Γ, 153 meV lower, near which its branches part by 2αk, with α of 0.07 eV Å along [0 1 0] and next to nothing across it.", "Spins at the conduction edge: the band's two branches lie within 1 meV of each other. Near the zone-boundary point k = (1, 0, −0.5) they have no splitting that is linear in k, or one with a coefficient under 0.05 eV Å. The fit gives about 0.008, which is too small to be resolved here.", "The remaining notes are on the crystal's structure and ground state.", "Another structure of this formula, one from the Materials Project in space group Cm too but with its atoms arranged differently, lies 34 meV per atom below the crystal."]}, "run_times": {"this_property": ["r²SCAN+SOC single point with band energies (16 atoms, 48 k-points, with a search for the band edges over many further k-points): 51 s on 16 vCPUs (AMD EPYC)."]}}